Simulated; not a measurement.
{"material": "amorphous Zr₄₇Ti₃₁Hf₁₁Mg₁₁ oxide", "nominal_atomic_percent": {"Hf": 3.81, "Mg": 3.81, "O": 65.4, "Ti": 10.73, "Zr": 16.26}, "how_its_cells_were_made": "The learned potential PET-MAD-S 1.6 cooled 6 melts of about 102 atoms (starting temperature 3500 to 3900 K) at 77 to 240 K/ps, with its pressure corrected to DFT's, to 45% of their starting temperature, and then to 300 K in a few ps. VASP, in r²SCAN+rVV10 without spin, then relaxed each glass's atoms and volume at 0 K. Springs kept the hot anions from pairing. So fast a quench leaves more disorder than a real glass has, and the composition may really crystallise or unmix.", "cell": "Number 3 of 6. One cell's values scatter about the glass's.", "atoms_in_the_cell": {"Hf": 4, "Mg": 4, "O": 68, "Ti": 11, "Zr": 17}, "structure": {"method": "A learned potential's quench, last relaxed in r²SCAN+rVV10 by our DFT code.", "cubic_cell_side_angstrom": 10.763, "positions_angstrom": {"Hf": [[2.53, 9.47, 3.82], [3.74, 8.74, 0.22], [3.28, 5.33, 0.71], [8.38, 4.34, 4.41]], "Mg": [[8.77, 7.16, 2.32], [6.49, 1.9, 3.92], [10.12, 10.37, 4.11], [5.04, 2.06, 1.41]], "O": [[5.04, 3.45, 5.73], [7.27, 8.01, 6.2], [5.55, 4.03, 0.48], [10.65, 7.78, 10.15], [10.62, 1.85, 8.05], [0.65, 2.66, 10.44], [4.65, 2.3, 3.45], [1.29, 5.07, 1.4], [3.65, 8.75, 2.3], [7.87, 0.11, 10.51], [9.87, 8.64, 5.06], [6.03, 9.98, 7.26], [9.24, 5.55, 1.17], [7.33, 5.74, 10.4], [8.6, 6.3, 4.03], [3.39, 6.05, 2.7], [1.89, 7.51, 4.42], [4.19, 8.64, 4.9], [9.02, 3.59, 2.72], [0.89, 4.59, 7.47], [4.68, 7.27, 7.1], [2.09, 7.26, 7.02], [4.69, 6.82, 0.3], [6.69, 9.08, 3.63], [8.55, 6.57, 8.41], [0.91, 9.94, 2.78], [6.31, 7.96, 9.18], [5.81, 8.97, 1.04], [4.67, 10.08, 9.54], [5.92, 2.12, 7.9], [8.2, 0.09, 5.27], [8.34, 3.3, 7.9], [1.9, 9.76, 0.31], [7.55, 2.69, 5.4], [5.58, 0.55, 5.12], [10.24, 6.58, 6.46], [3.16, 1.18, 1.15], [1.46, 9.75, 5.53], [10.53, 0.27, 0.11], [9.9, 3.71, 5.74], [6.56, 4.12, 3.3], [10.35, 5.19, 9.56], [2.26, 7.19, 0.43], [2.03, 0.94, 9.07], [9.18, 9.81, 2.38], [8.35, 8.04, 0.55], [2.85, 0.67, 4.02], [2.61, 3.11, 4.36], [3.46, 3.66, 1.92], [0.02, 7.44, 2.3], [6.7, 6.53, 2.06], [8.33, 0.69, 8.14], [5.1, 6.26, 4.57], [0.43, 9.31, 7.71], [2.19, 2.43, 6.77], [2.37, 5.14, 9.6], [0.53, 5.11, 3.92], [10.68, 0.98, 5.57], [7.65, 5.27, 6.31], [3.33, 0.08, 6.84], [6.72, 1.15, 2.17], [3.62, 3.06, 9.44], [5.84, 4.72, 8.21], [2.96, 5.22, 5.42], [8.72, 3.04, 0.18], [0.84, 2.31, 2.29], [3.04, 8.28, 9.1], [5.77, 1.68, 10.35]], "Ti": [[1.34, 6.33, 2.91], [8.82, 7.3, 5.52], [1.66, 0.81, 0.04], [0.68, 8.23, 6.26], [6.53, 7.34, 0.15], [6.7, 9.9, 5.4], [5.34, 3.25, 9.51], [3.52, 6.95, 5.63], [9.22, 6.53, 10.2], [2.56, 2.1, 2.69], [6.51, 3.56, 6.9]], "Zr": [[6.44, 0.31, 9.01], [1.24, 4.04, 5.53], [1.55, 6.94, 9.25], [10.52, 3.79, 1.25], [4.2, 9.24, 7.73], [1.72, 3.2, 8.74], [9.55, 4.91, 7.64], [6.55, 6.67, 7.69], [7.4, 4.47, 1.35], [0.01, 9.16, 1.11], [5.27, 7.7, 3.11], [9.36, 1.52, 9.78], [9.06, 1.69, 6.51], [3.89, 1.66, 5.49], [7.38, 10.18, 1.62], [1.23, 0.38, 7.1], [4.32, 4.4, 3.85]]}}, "density": {"method": "The volume that VASP's r²SCAN+rVV10 gave after the learned potential's quench.", "known_error": "It was 4% from the measured density (root mean square) in 45 oxide glasses and dense films.", "g_per_cm3": 5.3}, "thermal_conductivity": {"method": "Calculated by the harmonic theory of Allen and Feldman, in r²SCAN+rVV10 without spin, by our plane-wave PAW DFT code. That relaxed the cell's atoms again at its volume, to 0.003 eV/Å, and found its force constants by perturbation theory, at 500 eV and Γ. They were interpolated to 4×4×4 wavevectors, with the long-ranged forces of the Born charges. A mode's diffusivity sums its couplings to the others by the heat flux, and we gave that sum's delta function a Gaussian's standard deviation of 1.1 meV, which is four spacings of the lower half of the modes. The modes have Bose–Einstein statistics, and the structure is frozen at every temperature. Anharmonicity, the long free paths of sound waves, any electrons' heat and a film's interfaces are left out.", "known_error": "It usually reads low, and it failed its check on films. For about 55 bulk oxide glasses at room temperature, it gave a median 0.8 of the measured value, and 0.65 to 1.1 for eight in ten. About a quarter of those were measured as diffusivities, which we multiplied by our own heat capacities. For 19 oxide and nitride films the median was 0.8 too, but that range was 0.5 to 1.6, and it predicted the changes between one laboratory's films no better than assuming none. In–Zn and In–Ga–Zn oxides read 0.45 to 0.75, and no oxide of Hf or Zr could be checked. Other temperatures are nearly unchecked, and the cold values can be much lower still, as Si₃N₄'s was at 100 K.", "at_300_k_w_per_m_k": 1.04, "along_x_y_and_z_at_300_k_w_per_m_k": [1.09, 0.97, 1.06], "by_temperature_w_per_m_k": {"100 K": 0.47, "150 K": 0.687, "200 K": 0.846, "250 K": 0.959, "300 K": 1.04, "400 K": 1.14, "500 K": 1.19, "600 K": 1.23}}, "dielectric_response": {"method": "Perturbation theory in r²SCAN+rVV10 by our DFT code, on a shifted 2×2×2 mesh, with the ions' part from the harmonic modes at Γ. One soft mode can dominate that part in a cell.", "known_error": "These weren't themselves checked against measurements. In 356 oxide cells both constants were a median 2% above those of a method in VASP, whose static constant erred by about 25% against measured oxides. That one was 1.6 to 1.8 times too high for five of nine films with much La or Zr, and only 0.4 to 0.6 of the four highest measured constants, those of Nb₂O₅, SrTa₂O₆, LaLuO₃ and a bismuth borate.", "electronic_dielectric_constant": 4.71, "static_dielectric_constant": 22.4, "mean_born_charges_e": {"Hf": 5.25, "Mg": 2.28, "O": -2.52, "Ti": 4.71, "Zr": 5.25}}, "notes_on_the_results": {"remarks": ["1 of the 6 melts showed Bragg peaks at first, and ended amorphous only when cooled again, faster."]}, "run_times": ["r²SCAN+rVV10 relaxation, perturbation theory with a field and Allen–Feldman sums in our DFT code (104 atoms): 599 s on 16 vCPUs (AMD EPYC)."]}